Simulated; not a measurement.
{"formula": "RbTi2(PO4)3", "space_group": "R-3c", "property": "relaxed structure and ground state", "method": {"name": "revPBE+D3", "program": "dft", "in_general": "The crystal is relaxed with density functional theory in a plane-wave PAW code, using revPBE+D3, with spin. That is revPBE, a GGA functional, with the D3(BJ) correction for dispersion forces. DFT starts from a learned potential's guess (PET-MAD or PET-OMat) where that lies near the starting structure, and from the starting structure too where the guess goes far. A few collinear magnetic orders are tried wherever a moment survives, and the relaxation keeps the starting symmetry unless such an order lowers it. All this is at 0 K, for perfectly ordered crystals, without zero-point energy, spin–orbit coupling or a Hubbard U."}, "values": {"volume_Å3_per_atom": 13.35, "density_g_per_cm3": 3.22, "formation_energy_eV_per_atom": -2.454, "band_gap_eV": 2.84, "least_direct_gap_eV": 2.86, "magnetic_order": "none"}, "structure": {"cell": {"a": 8.344, "c": 23.912}, "sites": [["Rb", "6b", 0, 0, 0], ["Ti", "12c", 0, 0, 0.1515], ["P", "18e", 0.2775, 0, 0.25], ["O", "36f", 0.0328, 0.2022, 0.8971], ["O", "36f", 0.0714, 0.214, 0.1998]], "relaxed_in": "revPBE+D3", "starting_structure": "a measured one from the Crystallography Open Database", "before_relaxation": {"space_group": "R-3c", "cell": {"a": 8.29, "c": 23.53}, "sites": [["Rb", "6b", 0, 0, 0], ["Ti", "12c", 0, 0, 0.1514], ["P", "18e", 0.2804, 0, 0.25], ["O", "36f", 0.0304, 0.2008, 0.8982], ["O", "36f", 0.0657, 0.2126, 0.1993]]}}, "measured": ["Measured at 295 K: a = 8.290 Å and c = 23.530 Å (Duhlev, Acta Crystallographica C, 1994; COD 2010095). The relaxed volume is 3.0% larger. In the measured cell, the relaxed fractional coordinates put every atom within 0.05 Å of its measured place."], "notes_on_the_results": {"notes": ["Relaxed RbTi₂(PO₄)₃: space group R-3c, 36 atoms in the primitive cell, 13.35 Å³ per atom, 3.22 g/cm³", "Neighbours: Rb has 12 O (6 at 2.92 and 6 at 3.38 Å) [6 more O at 4.03 Å]. Ti has 6 O at 1.95 Å [TiO₆ octahedron, angles 86 to 98°]. P has 4 O at 1.55 Å. O1 has 1 P at 1.55 Å, 1 Ti at 1.95 Å (P–O–Ti 161°) and 1 Rb at 2.92 Å. O2 has 1 P at 1.55 Å, 1 Ti at 1.95 Å (P–O–Ti 141°) and 1 Rb at 3.38 Å. The shortest Rb–Ti distance is 3.62 Å and Rb–P 3.64 Å.", "Formation energy: −2.454 eV per atom, from bcc Rb (space group Im-3m), ω-Ti (space group P6/mmm; revPBE+D3 puts this form 19 meV per atom lower than hcp Ti), black P (space group Cmce; measured enthalpies usually start from red P or else from white P, which lies higher) and O₂ molecules.", "Magnetism: no moments survive from a start with parallel spins.", "Band gap (revPBE+D3): 2.84 eV, indirect, from Γ to a point near k = (0, 0, 0.86). At their nearest, the two edges' k-points lie 0.23 Å⁻¹ apart. The least direct gap is 2.86 eV, at a point near k = (0, 0, 0.6). Here k is in the reciprocal axes of the conventional cell."]}, "run_times": {"this_calculation": ["The learned potential PET-MAD, first guess at the structure, which DFT may not use (36 atoms): 12 s on 4 vCPUs (Intel Xeon).", "revPBE+D3 single point, 2 runs (36 atoms): 21 s (25 k-points, spin-polarised) and 26 s (108 k-points) on 4 vCPUs (AMD EPYC).", "revPBE+D3 relaxation (36 atoms, 25 k-points, 7 steps): 7 s on 16 vCPUs (AMD EPYC).", "revPBE+D3 single point with band energies (36 atoms, 25 k-points, bands at 36 k-points): 7 s on 16 vCPUs (AMD EPYC).", "revPBE+D3 single point with band energies, 2 runs (36 atoms, 25 k-points): 10 s (bands at 7 k-points) and 11 s (bands at 11 k-points) on 4 vCPUs (AMD EPYC).", "s-dftd3, D3 dispersion energies at several volumes (36 atoms): 1 s on 4 vCPUs (Intel Xeon).", "Together these used 9.1 vCPU-minutes."]}}